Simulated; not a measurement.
{"formula": "La4Ni3Sn8", "space_group": "Pmm2", "property": "plasma frequency and Fermi velocity", "method": {"name": "r²SCAN", "program": "The DFT code and BoltzTraP2 26.3.1", "known_error": "In our tests on 28 metals, its plasma frequencies missed the measured ones by 13% in the median and were mostly too high, most of all in the magnets Fe and FeSn, at 1.7 and 2.6 times the measured."}, "notes": ["BoltzTraP2 interpolated the bands from 1764 irreducible k-points. The sums over the Fermi surface are at 300 K, without spin–orbit coupling. The plasma frequency is Drude's, unscreened. All electrons are taken to have one mean free path λ, which isn't calculated. Correlations that make electrons heavier are left out."], "values": {"plasma_frequency_eV": 3.42, "rms_fermi_velocity_1e5_m_per_s": 4.99, "resistivity_times_mean_free_path_1e-16_ohm_m2": 22.5, "lowest_plasma_frequency_eV": 1.79, "highest_plasma_frequency_eV": 4.13, "resistivity_times_mean_free_path_along_best_axis_1e-16_ohm_m2": 15.5, "resistivity_times_mean_free_path_along_worst_axis_1e-16_ohm_m2": 74.3}, "structure": {"cell": {"a": 4.543, "b": 4.529, "c": 18.14}, "sites": [["La", "1a", 0, 0, 0], ["La", "1b", 0, 0.5, 0.217], ["La", "1c", 0.5, 0, 0.5007], ["La", "1d", 0.5, 0.5, 0.7161], ["Ni", "1a", 0, 0, 0.7978], ["Ni", "1b", 0, 0.5, 0.427], ["Ni", "1c", 0.5, 0, 0.2916], ["Sn", "1a", 0, 0, 0.3592], ["Sn", "1a", 0, 0, 0.6601], ["Sn", "1b", 0, 0.5, 0.564], ["Sn", "1b", 0, 0.5, 0.8639], ["Sn", "1c", 0.5, 0, 0.154], ["Sn", "1c", 0.5, 0, 0.8649], ["Sn", "1d", 0.5, 0.5, 0.0539], ["Sn", "1d", 0.5, 0.5, 0.3589]], "relaxed_in": "r²SCAN", "starting_structure": "a calculated one from the Materials Project"}, "ground_state": {"method": "r²SCAN", "program": "dft", "energy_above_hull_meV_per_atom": 1, "magnetic_order": "none"}, "notes_on_the_results": {"notes": ["The plasma frequency is 4.13 eV along b, 3.85 along a and 1.79 along c, with a root mean square of 3.42. On their own k-mesh, these sums have 0.45 states per eV and atom at the Fermi level.", "The resistivity times λ is 15.5 × 10⁻¹⁶ Ω m² along b, 18.0 along a and 74.3 along c, with a harmonic mean of 22.5."]}, "run_times": {"this_property": ["r²SCAN single point with band energies, 10 runs (15 atoms, 140 k-points): from 28 s (bands at 52 k-points) to 2.1 min (bands at 882 k-points) on 16 vCPUs (AMD EPYC), summing to 14 min.", "BoltzTraP2, band interpolation and Boltzmann transport, 5 runs (15 atoms, 7 bands): from 3 s (118 irreducible k-points) to 20 s (1,764 irreducible k-points) on 4 vCPUs (AMD EPYC), summing to 36 s.", "Together these used 3.9 vCPU-hours."]}}